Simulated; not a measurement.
{"molecule": "ScMe2(OH)", "what": "The cross section and rate for the ionisation of hydroxodimethylscandium by electrons, with its polarisability, in the gas", "formula": "C2H7OSc", "ligands": {"Me": "methyl", "OH": "hydroxo"}, "about": "Each species is calculated as one molecule in vacuum, in its lowest form found. Molecules are chosen to fill series, and some have never been made.", "series": ["The ions of MMe2(OH), in the gas", "The ions of Sc(OH)X2, in the gas", "The ions of ScMe₃₋ₙ(OH)ₙ, in the gas"], "method": {"structure": "The lowest form found of the neutral, a singlet, from starts that the learned potential OrbMol-v2 proposed. It was relaxed in ωB97X-D3(BJ), in PySCF.", "cross_section": "The binary-encounter-Bethe (BEB) model of Kim and Rudd (Phys. Rev. A 50, 3954), a formula with no fitted constant, on the binding and kinetic energies of Hartree–Fock orbitals from PySCF 2.15.1. Those are in def2-TZVP. The level with the largest share (99%) of the orbital that ωB97X-D3(BJ)'s ion lacks is moved to ωB97M-V's vertical ionisation energy, as is any that lies above that, and the others keep Hartree–Fock's energies, which are often too deep. The rates depend strongly on those levels, so they're rougher than the peak. It's the total over all the ions that a collision gives, but leaves out excitation followed by autoionisation. Orbitals of like energies are listed together. Atoms beyond Ne have that basis uncontracted, and SBKJC core potentials, after Huo and Kim (Chem. Phys. Lett. 319, 576). Ionisation from those cores is left out.", "on_G₀W₀'s_levels": "The same sum, on ωB97X-D3(BJ)'s orbitals in that basis, with their binding energies from PySCF's G₀W₀ (density-fitted, by analytic continuation), and with no level moved. Each estimates a band of the photoelectron spectrum, without spin–orbit coupling, though beyond about 20 eV a real band often breaks up into satellites. Levels that DFT puts deeper than 40 eV only keep DFT's energies, and are marked so. A level's make-up is Löwdin's, in the free atoms' orbitals.", "dipole_and_polarisability": "ωB97M-V without its VV10 term, in PySCF, with all electrons in x2c-TZVPPall and diffuse functions. The polarisability is the electronic part alone, from the dipole in small static fields."}, "checks_against_measurements": ["On 1 measured peak cross section of a transition metal's compound, BEB on Hartree–Fock's levels is off by 0.30 Å² (2.0%), but that is too few to judge. BEB on G₀W₀'s levels is off by 9.7%.", "The rates, and the cross sections away from the peak, aren't checked.", "On 23 measured first photoelectron bands of transition metals' compounds (mostly closed shells), G₀W₀ is off by a mean of 0.25 eV (2.6%) and at most 0.7 eV, which passes the limit of 5% that was set beforehand. Their deeper levels aren't checked.", "On 16 measured polarisabilities (of hydrides, halides, three metallocenes and OsO4), ωB97M-V is off by a mean of 0.31 Å³ (3.6%), which passes the limit of 6% that was set beforehand, as do its trends. It had no case like this one, so this counts as unchecked."], "vertical_ionisation_energy_eV": {"ωB97M-V": 8.85, "PBE0-D3(BJ)": 8.5, "r²SCAN-D4": 8.26, "B2GP-PLYP-D3(BJ)": 8.7, "CCSD(T)": 8.88}, "Hartree–Fock_orbitals_[binding_eV,kinetic_eV,electrons]": [[9.7, 34.3, 2, "moved to the ionisation energy"], [10.4, 29.3, 2], [13.2, 55.0, 4], [13.9, 25.2, 8], [18.0, 56.0, 2], [24.0, 32.6, 4], [34.5, 74.9, 2], [44.2, 56.9, 6], [71.9, 32.6, 2], [303.7, 435.9, 4], [558.5, 794.4, 2]], "BEB_cross_section_Å²": {"10 eV": 0.197, "12 eV": 0.756, "15 eV": 2.02, "20 eV": 4.79, "30 eV": 8.43, "50 eV": 11.3, "70 eV": 11.9, "100 eV": 11.6, "200 eV": 9.25, "500 eV": 5.47, "1000 eV": 3.33}, "its_peak": {"eV": 74, "Å²": 11.9}, "BEB_rate_coefficient_for_Maxwellian_electrons_m³_per_s": {"kT = 2 eV": {"value": 4e-16, "with_the_methods'_highest_and_lowest_ionisation_energies": [3.9e-16, 5.1e-16]}, "kT = 3 eV": {"value": 2.9e-15, "with_the_methods'_highest_and_lowest_ionisation_energies": [2.9e-15, 3.4e-15]}, "kT = 5 eV": {"value": 1.8e-14, "with_the_methods'_highest_and_lowest_ionisation_energies": [1.7e-14, 1.9e-14]}, "kT = 10 eV": {"value": 8.6e-14, "with_the_methods'_highest_and_lowest_ionisation_energies": [8.6e-14, 9.1e-14]}}, "on_G₀W₀'s_levels": {"G₀W₀_levels_[binding_eV,kinetic_eV,electrons,make-up]": [[8.9, 37.7, 2, "76% C 2p"], [9.6, 31.5, 2, "73% C 2p"], [11.7, 57.1, 4, "88% O 2p"], [13.2, 25.5, 8, "57% C 2p, 38% H 1s"], [16.4, 58.4, 2, "70% O 2p"], [21.0, 33.5, 4, "50% C 2s, 42% H 1s"], [29.8, 75.4, 2, "73% O 2s"], [39.0, 56.4, 6, "98% Sc 3p"], [61.7, 32.2, 2, "97% Sc 3s", "DFT's"], [277.9, 435.5, 4, "99% C 1s", "DFT's"], [522.3, 793.8, 2, "100% O 1s", "DFT's"]], "BEB_cross_section_Å²": {"10 eV": 0.24, "12 eV": 0.899, "15 eV": 2.64, "20 eV": 5.67, "30 eV": 9.65, "50 eV": 12.7, "70 eV": 13.3, "100 eV": 12.9, "200 eV": 10.2, "500 eV": 6.01, "1000 eV": 3.65}, "its_peak": {"eV": 72, "Å²": 13.3}, "BEB_rate_coefficient_for_Maxwellian_electrons_m³_per_s": {"kT = 2 eV": 4.9e-16, "kT = 3 eV": 3.6e-15, "kT = 5 eV": 2.1e-14, "kT = 10 eV": 1e-13}, "agreement": "Its first level, at 8.89 eV, is 1% above ωB97M-V's vertical ionisation energy. Its peak is 12% above that on Hartree–Fock's levels, and its rate at kT = 3 eV is 23% above theirs."}, "in_ωB97M-V": {"dipole_moment_D": 1.56, "mean_polarisability_Å³": 10.1}, "atoms_in_ωB97X-D3(BJ)_Å": "Sc 0.000 0.000 0.000; C -0.424 -1.956 0.908; H 0.180 -2.740 0.427; H -1.468 -2.282 0.847; H -0.139 -1.967 1.970; C 1.921 0.925 0.535; H 2.142 0.777 1.602; H 1.997 2.000 0.333; H 2.743 0.443 -0.013; O -1.169 0.787 -1.226; H -1.758 1.191 -1.856", "run_times": ["ωB97X-D3(BJ) relaxations of a neutral species, with its vibrations, and its single points in four functionals and with spin–orbit coupling, and its ions at that structure, its Hartree–Fock orbitals and its dipole in small fields, in PySCF (11 atoms): 608 s on 4 vCPUs (AMD EPYC).", "ωB97X-D3(BJ) single points of a neutral and its cation, with the neutral's Hartree–Fock orbitals and G0W0 levels, in PySCF (11 atoms): 57 s on 4 vCPUs (AMD EPYC)."]}